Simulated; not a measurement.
{"step": "H2* + I* → HI* + H*", "covered_by": "I*, 10 in the cell, or 6.8 a nm²", "face": "θ-CuAl₂(001)", "about": "Part of a network of reactions for the thermal atomic layer deposition of CuAl2 on itself. The slab was cut from the crystal at rev-vdW-DF2's lattice (a = 6.044, c = 4.870 Å), and is 7.1 Å thick, with its lowest 55% of atoms held and Al outermost. In rev-vdW-DF2 it had the lowest surface energy of 29 endings of 9 low-index faces that aren't polar, each in its smallest cell, at chemical potentials midway between those of the film's equilibria with its two neighbouring solids. In rev-vdW-DF2's tests of this slab with Cl, CO and an adatom, a finer k-mesh than the energies' moved an energy of adsorption by up to 0.07 eV (5.8%), a wider cell (where the site was the same) by 0.02 eV (1.8%), and more held layers by 0.10 eV (8.0%), where the percentages are of those energies' mean size. The film is taken to be this form of the crystal, though it may grow in another, or be amorphous.", "method": "Plane-wave PAW DFT in our DFT code. rev-vdW-DF2 made the structures and vibrations, from starts that learned potentials proposed, and r²SCAN+rVV10, optB88-vdW and RPBE are single points on those structures. optB88-vdW is close kin to rev-vdW-DF2, so their agreement shows little. RPBE has no dispersion, so it binds large fragments too weakly, to the slab and to each other. A star marks what is adsorbed. Energies are electronic, with no zero-point energy unless they say so. PET-MAD ran with D3 dispersion. The slab is Al64Cu24, with its lowest 48 atoms held, in a cell of 1.46 nm² by 27.5 Å, with a dipole correction. Its k-mesh is 3×3 for structures and 3×3 for energies, which are extrapolated from a Gaussian smearing of 0.2 eV. Each energy had a search for lower electronic states. rev-vdW-DF2's also tested for a magnet, and the other methods have spin only where it found one. In a bond or a structure the slab's atoms are marked (s) and the layer's (l), and z is from the slab's highest atom under the layer alone. Atoms count as bonded within 1.22 times the sum of their covalent radii plus 0.1 Å, and hollows of different stacking aren't told apart. Wavenumbers are with the slab held still, so by the reduced mass the stretch of a bond to one of its atoms is too low, by up to about half where that atom is much the lighter. The layer is held still too, so the stretch of a heavy atom's bond to one of its light atoms can be several times too low. The layer's copies are spectators, and whatever the equation names is added to them. Every structure has that same count, which stay whole on the slab but are arranged anew, and its energy is taken against the layer alone, as its own search arranged it, which needn't be the lowest way. What is added can squeeze the spectators into the rest of a small cell, which can cost more than on a wide face at this coverage. Only a metal atom that is added, bare or in a complex, may bond to spectators, and not if one of its ligands is their like. Any other bond to one counts as another species, and so as another step. Whether such a layer would form, or last at a process's temperature, isn't tested here. Each reactant and product is at its lowest found, in a cell of its own with the whole layer. But H2* was sought by landing the free molecule, so a lower form may lie behind a barrier. A path may pass through such a form, and the values still count from the given one.", "the_layer_alone_in_rev-vdW-DF2": {"copies_by_their_bonds": {"I to 1 Al": 5, "I to 2 Al": 3, "I to 3 Al": 2}}, "search": "The learned potential PET-MAD began 18 scans and 40 guesses with the bonds half made, tried tops in 80 further arrangements of the spectators, and refined the lowest. DFT tried 2 of its lowest paths, and a lower one may exist. Moves between sites, of the spectators too, are taken to be faster than the step.", "known_errors": ["Against 15 barriers of small molecules on Ru, Rh, Ir and NiAl, derived from measurements (three are those of functionals that match molecular beams, one of them RPBE), the mean absolute error was 0.41 eV (46% of the mean size) in rev-vdW-DF2, 0.50 (55%) in r²SCAN+rVV10, 0.35 (39%) in optB88-vdW and 0.16 (18%) in RPBE. On average rev-vdW-DF2 put the 7 from the gas 0.56 eV (77%) too low, the 5 splittings on the surface 0.29 eV (31%) too low and the 3 recombinations 0.28 eV (22%) too high. In rev-vdW-DF2, 29 differences between them of over 0.2 eV (0.87 on average) were 58% off, and 86% had the right sign. So rev-vdW-DF2 missed our pass mark (0.2 eV and 25%, with differences under 50% off and 85% right in sign). RPBE met it. Trends between faces are barely tested. No measured case had a halogen, a precursor or a large ligand, or was on Mo or a silicide.", "That check is of clean faces. Among spectators only two values were checked, water's binding among O on Ru and CO's barrier to burning among O on Rh (with 0.44 of a layer, against the measured 0.5), and the mean absolute error was 0.18 eV (20% of the mean size) in rev-vdW-DF2, 0.33 (37%) in r²SCAN+rVV10, 0.18 (21%) in optB88-vdW and 0.27 (30%) in RPBE. These are too few for a pass.", "A lower arrangement may exist. A fragment that is no step's reactant has seldom had such a start.", "Of 161 random states and tops on covered faces, a search twice as long from another seed found one lower by over 0.1 eV for 29 (18%), by 1.12 eV at most, and only a higher one for 25. It found one for 1 of the 2 that had none.", "In 14 random cases with no spin in the narrower cells, VASP's r²SCAN+rVV10 gave the saddles' heights over their two ends within 0.008 eV of this program's on average (1.0% of their mean size), and 0.04 eV at worst."], "outcome": "On the lowest proposed path DFT couldn't converge this step's saddle, so the barrier is only an estimate, which may be too high or too low. The top is no stationary point: DFT relaxed it with its reacting coordinates held where PET-MAD's path was highest, and with springs on any other bond within the adsorbate that was about to part. ", "reaction_energy_eV": {"covered": {"rev-vdW-DF2": 0.11, "r²SCAN+rVV10": -0.03, "optB88-vdW": 0.16, "RPBE": -0.26, "signs": "differ, but only by RPBE's"}, "clean": {"rev-vdW-DF2": 1.34, "r²SCAN+rVV10": 1.55, "optB88-vdW": 1.31, "RPBE": 1.31}}, "in_rev-vdW-DF2": {"apart": {"H2*": "it lies clear of the slab", "I*": "I to 3 Al", "H*": "H to 2 Al", "HI*": "it lies clear of the slab"}, "at_the_top": {"bonds_to_the_slab_Å": "none, and the nearest contact is 2.12 Å", "own_bonds_Å": {"H1–H2": 0.79}, "bader_charge_e": -0.57, "bader_charges_e": {"H1": -0.23, "H2": 0.08, "I3": -0.43}, "work_function_eV": {"the_layer_alone": 4.96, "with_it": 5.51}, "wavenumbers_cm-1": "15 27 60 351 416 487 565 681 3412", "to_the_nearest_spectators_Å": ["H1–I(l) 3.19", "H1–I(l) 3.27", "I3–I(l) 3.52"]}}, "notes": ["The clean face's top is no saddle.", "The two faces' tops are bound in unlike ways, so their difference includes a change of path."], "doubts": ["Some of these results are doubtful; see the notes after them."], "notes_on_the_results": {"doubts": ["I*, with the layer, moves an atom of the slab by about 1.59 Å, so it doesn't simply lie on the face as that was cut.", "H*, with the layer, moves an atom of the slab by about 0.78 Å, so it doesn't simply lie on the face as that was cut.", "In rev-vdW-DF2 1 of 5 starts of HI* on the clean face didn't stay as they were. The lowest of those became H* + I*, 1.44 eV below the given state, which may be short-lived."]}, "run_times": ["a search for a fragment's layers with the learned potential PET-MAD (104 atoms): 2,103 s on 16 vCPUs (AMD EPYC).", "anneals by molecular dynamics, and relaxations with a learned potential, and not DFT (98 atoms): 121 s on one shared H100.", "relaxations with a learned potential, and not DFT (98 atoms): 1 s on one shared H100.", "rev-vdW-DF2 relaxation of a slab in our DFT code, 5 runs (98 atoms): 152 to 297 s each on 16 vCPUs (AMD EPYC).", "rev-vdW-DF2 single point on a slab in our DFT code, with a search for lower electronic states, 4 runs (98 to 101 atoms): 47 to 475 s each on 16 vCPUs (AMD EPYC).", "a search for a fragment's poses with the learned potential PET-MAD (90 atoms): 139 s on 16 vCPUs (AMD EPYC).", "a search for a step's saddles with the learned potential PET-MAD, 2 runs (91 to 101 atoms): 1,797 to 2,166 s each on 16 vCPUs (AMD EPYC).", "a search for a fragment's poses among spectators with the learned potential PET-MAD (100 atoms): 1,370 s on 16 vCPUs (Intel Xeon).", "rev-vdW-DF2 search for a saddle and its ends in our DFT code, with the learned potential PET-MAD choosing the steps (101 atoms): 6,817 s on 16 vCPUs (Intel Xeon).", "r²SCAN+rVV10 single point on a slab in our DFT code, with a search for lower electronic states, 2 runs (98 to 101 atoms): 124 to 174 s each on 16 vCPUs (AMD EPYC).", "optB88-vdW single point on a slab in our DFT code, with a search for lower electronic states, 2 runs (98 to 101 atoms): 54 to 62 s each on 16 vCPUs (AMD EPYC).", "RPBE single point on a slab in our DFT code, with a search for lower electronic states, 2 runs (98 to 101 atoms): 37 to 41 s each on 16 vCPUs (AMD EPYC).", "rev-vdW-DF2 force constants of an adsorbate by finite differences in our DFT code (101 atoms): 1,188 s on 16 vCPUs (Intel Xeon)."]}